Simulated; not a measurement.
{"formula": "Ti4CrMn5", "space_group": "P4/mmm", "property": "plasma frequency and Fermi velocity", "method": {"name": "r²SCAN", "program": "The DFT code and BoltzTraP2 26.3.1", "known_error": "In our tests on 28 metals, its plasma frequencies missed the measured ones by 13% in the median and were mostly too high, most of all in the magnets Fe and FeSn, at 1.7 and 2.6 times the measured."}, "notes": ["BoltzTraP2 interpolated the bands from 156 irreducible k-points. The sums over the Fermi surface are at 300 K, without spin–orbit coupling. The plasma frequency is Drude's, unscreened. All electrons are taken to have one mean free path λ, which isn't calculated. Correlations that make electrons heavier are left out.", "These are the figures of the magnetic order that is given, and can change much with that order.", "The remaining notes are on the crystal's structure and ground state.", "r²SCAN puts the magnetic metals Cr, Fe and Co too low in energy beside many of their compounds, so one that has been made can seem unstable, most of all where that element is among its competing phases.", "r²SCAN can give a metal moments that are too large, or that the real one lacks, and can choose the wrong order.", "r²SCAN's large moments on Mn made several metals' volumes over 5% too large in our tests."], "structure": {"cell": {"a": 3.015, "c": 15.341}, "sites": [["Ti", "2g", 0, 0, 0.2042], ["Ti", "2g", 0, 0, 0.3961], ["Cr", "1a", 0, 0, 0], ["Mn", "1d", 0.5, 0.5, 0.5], ["Mn", "2h", 0.5, 0.5, 0.0975], ["Mn", "2h", 0.5, 0.5, 0.3001]], "relaxed_in": "r²SCAN", "starting_structure": "a calculated one from the Alexandria database"}, "values": {"plasma_frequency_eV": 4.3, "rms_fermi_velocity_1e5_m_per_s": 3.46, "resistivity_times_mean_free_path_1e-16_ohm_m2": 9.82, "lowest_plasma_frequency_eV": 3.84, "highest_plasma_frequency_eV": 4.51, "resistivity_times_mean_free_path_along_best_axis_1e-16_ohm_m2": 8.53, "resistivity_times_mean_free_path_along_worst_axis_1e-16_ohm_m2": 14.1, "spin_polarisation_of_current_percent": -14}, "ground_state": {"method": "r²SCAN", "program": "dft", "energy_above_hull_meV_per_atom": 11, "magnetic_order": "ferrimagnetic"}, "notes_on_the_results": {"notes": ["The plasma frequency is 4.51 eV in the ab plane and 3.84 along c, with a root mean square of 4.30.", "The resistivity times λ is 8.53 × 10⁻¹⁶ Ω m² in the ab plane and 14.1 along c, with a harmonic mean of 9.82.", "The mean plasma frequency is 2.83 eV for the majority spin and 3.24 eV for the minority spin, which add in squares. In these sums the two spins have 0.27 and 0.56 states per eV and atom, with root-mean-square velocities of 4.01 and 3.17 × 10⁵ m/s. With one relaxation time, the current's spin polarisation is 14%, in favour of the minority spin."]}, "run_times": {"this_property": ["r²SCAN single point with band energies, 3 runs (10 atoms, 676 k-points, spin-polarised): from 20 s (bands at 63 k-points) to 35 s (bands at 320 k-points) on 16 vCPUs (AMD EPYC), summing to 77 s.", "BoltzTraP2, band interpolation and Boltzmann transport, 2 runs (10 atoms, 22 bands): 6 s (63 irreducible k-points) and 6 s (156 irreducible k-points) on 4 vCPUs (AMD EPYC).", "Together these used 21 vCPU-minutes."]}}